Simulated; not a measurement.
{"formula": "RuCuGa2", "space_group": "Cmme", "property": "relaxed structure and formation energy", "method": {"name": "r²SCAN", "program": "dft", "known_error": "On alloys and other crystals with few anions or none in our tests, it missed measured formation enthalpies by 0.05 eV per atom and volumes by 1.5% on average. Its competing phases and elements may have used any of our builds. Put on one zero, their energies agreed within 0.13 meV per atom in nine of ten, but about one magnetic run in fifty ended in another state."}, "notes": ["A learned potential took the relaxation's first steps, and DFT finished it. No distortion of lower symmetry was looked for, except any that an order of spins or orbitals brings, so the crystal may be unstable against one.", "The hull is built from a list of measured and predicted phases of these elements, in the same method. Most of those were relaxed by a learned potential and then loosely by DFT, which in a few left the potential's cell as it was.", "In our tests the cohesive energies of 22 transition metals missed by 0.4 eV per atom on average, and a compound carries its elements' errors in proportion.", "The states at the Fermi level are averaged over about 0.1 eV.", "A label such as Ga1 counts that element's sites, in the structure's order.", "The formation energy is relative to hcp Ru, fcc Cu and α-Ga.", "Our list of phases has no other structure of this formula, so none was compared."], "structure": {"cell": {"a": 5.018, "b": 8.276, "c": 5.155}, "sites": [["Ru", "4g", 0, 0.25, 0.3118], ["Cu", "4a", 0.25, 0, 0], ["Ga", "4b", 0.25, 0, 0.5], ["Ga", "4g", 0, 0.25, 0.8195]], "relaxed_in": "r²SCAN", "before_relaxation": {"source": "a calculated one, made by putting other elements into a structure from the Materials Project or the Crystallography Open Database and relaxing it with the learned potential PET-OMat", "space_group": "Cmme", "cell": {"a": 5.099, "b": 8.33, "c": 5.196}, "sites": [["Ru", "4g", 0, 0.25, 0.3111], ["Cu", "4a", 0.25, 0, 0], ["Ga", "4b", 0.25, 0, 0.5], ["Ga", "4g", 0, 0.25, 0.8195]]}}, "values": {"formation_energy_eV_per_atom": -0.284, "energy_above_hull_meV_per_atom": 45, "cohesive_energy_eV_per_atom": 4.25, "band_gap_eV": 0.0, "states_at_fermi_level_per_eV_per_atom": 0.31, "unenhanced_sommerfeld_coefficient_mJ_per_K2_per_mol_of_atoms": 0.73, "density_g_per_cm3": 9.43, "volume_Å3_per_atom": 13.38, "magnetic_order": "none", "dimensions_of_bonding": 3, "is_polar": false, "nearest_neighbours_Å": {"Cu–Cu": 2.51, "Ga–Ga": 2.51, "Ru–Ga": 2.54}, "neighbours": {"Ru": "8 Ga at 2.54 to 2.62 Å, 4 Cu at 2.90 Å and 2 Ru at 3.17 Å", "Cu": "2 Cu at 2.51 Å, 6 Ga (2 at 2.58 and 4 at 2.59 Å) and 4 Ru at 2.90 Å [distorted cuboctahedron]", "Ga1": "6 Ga (2 at 2.51 and 4 at 2.93 Å), 2 Cu at 2.58 Å and 4 Ru at 2.61 Å [distorted cuboctahedron]", "Ga2": "4 Ru (1 at 2.54, 2 at 2.60 and 1 at 2.62 Å), 4 Cu at 2.59 Å and 4 Ga at 2.93 Å"}, "lowest_mixture_of_other_formulas": [{"formula": "RuGa2", "space_group": "Fddd", "share_of_atoms": 0.75, "formation_energy_eV_per_atom": -0.439, "structure_is_from": "the Materials Project"}, {"formula": "Cu", "share_of_atoms": 0.25}], "energy_above_that_mixture_meV_per_atom": 45}, "notes_on_the_results": {"notes": ["No lower state came from starting with parallel or opposed spins."]}, "run_times": {"relaxation_and_ground_state": ["The learned potential PET-MAD, first guess at the structure, which DFT may not use (8 atoms): 13 s on 4 vCPUs (Intel Xeon).", "r²SCAN single point, 8 runs (8 atoms): from 12 s (300 k-points, light settings) to 24 s (800 k-points) on 4 vCPUs, summing to 2.3 min.", "r²SCAN single point, 4 runs (16 atoms, spin-polarised, light settings): from 13 s to 16 s (both of those: 180 k-points) on 16 vCPUs (AMD EPYC), summing to 55 s.", "r²SCAN relaxation (8 atoms, 384 k-points, 5 steps): 9 s on 16 vCPUs (AMD EPYC).", "r²SCAN single point with band energies (8 atoms, 448 k-points, bands at 332 k-points): 12 s on 16 vCPUs (AMD EPYC).", "Together these used 30 vCPU-minutes."]}}